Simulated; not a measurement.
{"formula": "Mo", "space_group": "Im-3m", "property": "dilute substitutional solute", "of": {"solute": "S"}, "method": {"name": "r²SCAN supercell, relaxed in a fixed cell and corrected for its strain", "program": "dft", "known_error": "In pure non-magnetic metals, plain r²SCAN missed 22 measured heats of solution by 0.13 eV on average and up to 0.5, 32 changes of volume by 0.6 Å³ and up to 3.8, with transition metals' the worst, and 18 bindings with a vacancy by 0.07 eV and up to 0.2, and all three heats at saturation were 0.3 to 0.7 eV too high."}, "notes": ["One atom of S took the place of one of Mo in a supercell of 54 atoms that repeats every 9.5 Å, and the atoms were relaxed in the fixed cell.", "No site between the atoms was calculated. Each relaxation kept its starting symmetry, so a lower form with less would have been missed. Zero-point motion and the entropy of vibrations are left out."], "structure": {"cell": {"a": 3.151}, "sites": [["Mo", "2a", 0, 0, 0]], "relaxed_in": "r²SCAN", "starting_structure": "a measured one from the Crystallography Open Database"}, "values": {"replaces": "Mo", "heat_of_solution_from_its_element_eV": 1.24, "heat_of_solution_at_saturation_eV": 2.7, "change_of_volume_Å3_per_solute_atom": -3.9, "strongest_binding_with_a_neighbouring_vacancy_eV": 0.8}, "ground_state": {"method": "r²SCAN", "program": "dft", "energy_above_hull_meV_per_atom": 0, "magnetic_order": "none"}, "notes_on_the_results": {"notes": ["Its heat of solution is 1.24 eV, counted from orthorhombic S₈ (space group Fddd). At saturation the heat is 2.70 eV, with a chemical potential, counted from the element at 0 K, of −1.47 eV for S, in equilibrium with solid MoS₂ from the Materials Project. The higher that is, the less dissolves.", "Relaxing moves the nearest atoms: 14 Mo by under 0.01 Å on average. By the cell's stress and the host's bulk modulus, each atom of S would shrink the crystal by 3.9 Å³, or 25% of a mean atom's volume. No moment was put on the solute.", "Its binding energy with a vacancy of Mo at 2.73 Å is 0.80 eV, so they attract. There the S moves 0.86 Å towards the empty site, which is 31% of the way. With other neighbours it is 0.48 eV for Mo at 3.15 Å. Each is counted from the solute and the vacancy in cells of their own, with every cell corrected for its strain."]}, "run_times": {"this_property": ["Choice of a supercell: 3 s on 16 vCPUs (Intel Xeon).", "r²SCAN single point, 3 runs (1 atom, 24×24×24 k-mesh): 4 to 5 s each on 4 vCPUs (AMD EPYC), summing to 14 s.", "r²SCAN single point, 8 runs: from 22 s (53 atoms, 3×3×3 k-mesh, spin-polarised) to 2.7 min (53 atoms, 256 k-points) on 16 vCPUs (AMD EPYC), summing to 9.3 min.", "r²SCAN relaxation in a fixed cell, 8 runs (3×3×3 k-mesh): from 13 s (53 atoms, 5 steps) to 71 s (53 atoms, 10 steps) on 16 vCPUs (AMD EPYC), summing to 3.9 min.", "Together these used 3.5 vCPU-hours.", "Its runs, timed or not, include those on the perfect crystal, but not any shared ones behind its elements' energies and its competing phases."]}}